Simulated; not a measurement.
{"formula": "LaAmCl6", "space_group": "P-6", "property": "effective masses", "method": {"name": "r²SCAN+rVV10 without spin–orbit coupling or phonons, as the bare bands' conductivity masses, averaged over each edge's carriers at 300 K", "program": "The DFT code and BoltzTraP2 26.3.1"}, "notes": ["A carrier's mass is the harmonic mean over directions.", "The distance to the next band is the least at one k-point, among the states within 0.1 eV of the edge.", "The masses are averaged over magnetic domains.", "A density-of-states mass is that of one band with both spins which would hold as many carriers.", "The moments are held in their order, which a real crystal may have lost at 300 K. Another order, even of nearly the same energy, can halve or double a heavy mass.", "Values are capped at 50 mₑ. A heavier mass is only rough, and the interpolation's noise can make it far too light.", "In reality an actinide's 5f bands are much changed by spin–orbit coupling and by correlation, which are left out, so the figures for any edge that is made of them are only a rough guide.", "The remaining notes are on the crystal's structure and ground state.", "Nearly all the compounds of Am from which the hull is built are copies of like elements' compounds, so a missing competing phase is likelier than usual.", "A partly filled 5f shell has several states in r²SCAN, and a calculation can end in one that is up to 0.1 eV per atom above the lowest, with another gap and another ranking of the magnetic orders. In our tests against measurement, r²SCAN bound trivalent americium too weakly, by about 0.8 eV for each Am atom, and tetravalent by 0.4. So it can make americium divalent where it really isn't.", "The ground state's moments on americium are the spins alone, without the orbital moments that spin–orbit coupling brings. In trivalent americium, the usual kind, the orbital moment cancels the spin, so americium may really have no moment.", "r²SCAN puts the filled 5f levels of americium too high and the empty ones too low, so the real gap may be much wider than r²SCAN's, as it was by 1.5 to 2 eV in our tests of three dioxides.", "With spin–orbit coupling a gap in r²SCAN+rVV10 is usually too narrow, so it needn't be nearer the real one than the gap without.", "r²SCAN+rVV10 can choose the wrong magnetic order, or give one to a crystal that really has none."], "caution": "Some of these results are doubtful; see the notes after them.", "structure": {"cell": {"a": 7.402, "c": 4.302}, "sites": [["La", "1a", 0, 0, 0], ["Am", "1d", "1/3", "2/3", 0.5], ["Cl", "3j", 0.0562, 0.4233, 0], ["Cl", "3k", 0.2838, 0.2527, 0.5]], "relaxed_in": "r²SCAN+rVV10", "starting_structure": "a guess, made by putting other elements into another crystal's structure, with its cell estimated from like compounds, by learned potentials and a fit to DFT's volumes"}, "values": {"electron_mass_mₑ": "over 50", "electron_masses_by_direction_mₑ": {"in the ab plane": "over 50", "along c": 32}, "electron_density_of_states_mass_mₑ": 16, "effective_density_of_conduction_states_at_300_K_per_cm3": 1.7e+21, "conduction_bottom_at": "L", "distance_to_the_next_conduction_band_of_its_spin_eV": 3.1, "distance_to_the_conduction_bottom_of_the_other_spin_eV": 2.6, "hole_mass_mₑ": 6.0, "hole_masses_by_direction_mₑ": {"in the ab plane": 11, "along c": 3.1}, "hole_density_of_states_mass_mₑ": 3.4, "effective_density_of_valence_states_at_300_K_per_cm3": 1.6e+20, "valence_top_at": "M", "distance_to_the_next_valence_band_of_its_spin_eV": 0.07, "distance_to_the_valence_top_of_the_other_spin_eV": 0.84}, "ground_state": {"method": "r²SCAN+rVV10", "program": "dft", "energy_above_hull_meV_per_atom": 3, "magnetic_order": "ferromagnetic", "kind_of_order_is_decided_in_this_method": false}, "notes_on_the_results": {"notes": ["Electrons, whose edge lies at L: 240 mₑ in the ab plane and 31.5 along c, with a harmonic mean of 74. Their density-of-states mass, that of one band with both spins which would hold as many carriers as all their valleys do, is 16.3 mₑ. At the edge's own wavevector, the next band of its spin lies 3.17 eV higher. Among the states within 0.1 eV of the edge, that vertical distance falls to about 3.10 eV. The other spin's edge lies about 2.60 eV higher.", "The gap of these bands, 0.52 eV, is well under HSE06's, 2.83, so their edges may be other states than the real ones, or have other shapes.", "The remaining notes are on the crystal's structure and ground state.", "The magnetic order is undecided, since the lowest states are too close to rank with confidence.", "A distortion to a lower symmetry strains the crystal by up to 0.4% and shifts atoms by up to 0.03 Å, which is averaged out in the structure that is given."], "on_the_method": {"known_error": "We have no test on magnets or on bands as narrow as its electrons' and holes', whose masses depend strongly on the functional, and whose real carriers often hop as small polarons."}}, "run_times": {"this_property": ["r²SCAN+rVV10 single point with band energies, 4 runs (8 atoms, 180 k-points, spin-polarised): from 63 s (bands at 78 k-points) to 2.2 min (bands at 320 k-points) on 16 vCPUs (Intel Xeon), summing to 7.0 min.", "BoltzTraP2, band interpolation and Boltzmann transport (8 atoms, 4 bands, 308 irreducible k-points): 4 s on 4 vCPUs (AMD EPYC).", "Together these used 1.9 vCPU-hours."]}}